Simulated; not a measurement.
{"formula": "Nb3Ga", "space_group": "Pm-3n", "property": "phonon-limited electrical resistivity", "method": {"name": "An attempt at harmonic phonons and their coupling to the electrons by linear response in r²SCAN, without spin–orbit coupling, and then at the Boltzmann equation, whose result our own script scales to the converged plasma energy", "program": "dft", "known_error": "In our tests, several metals that have been made had an imaginary phonon in PBEsol, and of the 48 that didn't, three had one in r²SCAN."}, "notes": ["The DFT code relaxed the crystal again in r²SCAN, where its volume is the same. Linear response gave its harmonic phonons and their coupling to the electrons, on a mesh that stands for a supercell 18 Å wide. The electrons' smearing of 0.4 eV, with which the phonons were calculated, can hide a weak charge-density wave. For the sums over the Fermi surface, the phonons and their coupling were interpolated onto a much denser mesh."], "caution": "Some of these results are doubtful; see the notes after them.", "values": {"resistivity_300K_microohm_cm": null}, "structure": {"cell": {"a": 5.164}, "sites": [["Nb", "6c", 0.25, 0, 0.5], ["Ga", "2a", 0, 0, 0]], "relaxed_in": "r²SCAN", "starting_structure": "a measured one from the Crystallography Open Database"}, "ground_state": {"method": "r²SCAN", "program": "dft", "energy_above_hull_meV_per_atom": 45, "magnetic_order": "none"}, "notes_on_the_results": {"notes": ["No value is given. Its phonons are real at the calculated wavevectors but come out imaginary between them, as they do in a crystal that is nearly unstable, or on a mesh that is too coarse. There were 2 runs, in which the phonons' mesh, the k-points and the Fermi surface's mesh stood for supercells of the following widths. At 15, 31 and 83 Å, some phonons came out imaginary between the calculated wavevectors, and λ was 3.06. At 18, 36 and 107 Å, some phonons came out imaginary between the calculated wavevectors, and λ was 3.78. No larger mesh was tried, by our limits on a calculation's memory and time.", "Its electrons' mean free path would be only a few atomic spacings, where the Boltzmann equation fails. The run's numbers follow all the same. They may be far off.", "By the Boltzmann equation, phonons give a perfect crystal 179 μΩ cm at 300 K.", "Carriers, in r²SCAN: a plasma energy of 4.68 eV, 1.65 states per eV per atom at the Fermi level, and a root mean square speed of 0.30 × 10⁶ m/s. The density of states is averaged over much less than 0.1 eV, and a mean over that range differs from it.", "Scattering: λ = 3.78, and λ_tr = 3.83 with each collision counted by how much it turns the current. Half of λ_tr comes from phonons under 11.1 meV. The lifetime, by Drude's formula, is 1.25 fs.", "In μΩ cm, the resistivity is 1207 λ_tr over the square of the plasma energy in eV, times 0.98 for how fully 300 K excites the phonons, and times 0.87 for the rest: the current favours the states that scatter least, and the bands change within kT of the Fermi level. With only the temperature and the phonons' excitation changed, as in Ziman's formula, it rises by 0.348% per K at 300 K, and falls to 35.3 μΩ cm at 77 K, where that formula errs high. Half of the resistivity at 77 K comes from phonons under 9.6 meV.", "The mean free path, weighted by the current, is 0.516 nm. That is so short that a real crystal's resistivity would begin to saturate, below this value. A square wire 8 nm wide along an edge of the cubic cell would have 187 μΩ cm, if its walls scatter every electron diffusely. Wires in other directions may differ: in our two tests on cubic metals, they gave up to 7% more in NiAl, and about twice as much in ReO₃.", "By Drude's formula, the resistivity is scaled from the plasma energy on the Fermi surface's mesh to the converged one. The mean free path isn't scaled, and its change with the mesh isn't given. With an eighth of the points on the mesh for the Fermi surface, the resistivity comes out 2% lower, and the wire's differs by 2%. The full mesh's density of states is within 3% of the converged one. These numbers are from the run at 18, 36 and 107 Å. The usual correction of the interpolated phonons, from a finer mesh of k-points, couldn't be had, so they are interpolated plainly, which can put λ a fifth or more off.", "Its λ is over 1.3, and one so large is often overstated. In our test, three compounds with one got about two to four times the λ that measurements give. The resistivity rises with λ. The Fermi level lies on a narrow peak, where the density of states is 26% above its mean over about 0.2 eV either way. The smeared phonons don't feel that peak, and scattering would wash it out, so λ may be too high. Spin fluctuations are left out, and if they are strong here they would add to the resistivity."]}, "run_times": {"this_property": ["r²SCAN single point, 2 runs (8 atoms): 7 s (5×5×5 k-mesh) and 9 s (686 k-points) on 4 vCPUs (Intel Xeon).", "r²SCAN relaxation (8 atoms, 7×7×7 k-mesh, 3 steps): 10 s on 4 vCPUs (Intel Xeon).", "r²SCAN DFPT electron–phonon coupling with its ground state, Boltzmann resistivity and Eliashberg equations, 2 runs (8 atoms): 4.2 min (6×6×6 k-mesh, 3×3×3 q-mesh, 16×16×16 fine k- and q-mesh) and 8.8 min (256 k-points, 32-point q-mesh, 6,912-point fine k- and q-mesh) on 60 vCPUs (Intel Xeon).", "Together these used 13 vCPU-hours."]}}